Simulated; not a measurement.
{"property": "core-level binding energies and their shifts (XPS)", "surface": "Si(100)-(2×1), with one H on each dimer atom", "species": "NiCp2 (bis(cyclopentadienyl)nickel), after a reaction on the surface. 2 of its C are each bonded to 1 Si of the surface. It has gone into one of the slab's bonds. Within the adsorbate 2 Ni–C bonds opened. Within the slab 1 Si–Si bond opened.", "structure_from": "r²SCAN+rVV10 in our DFT code relaxed it, after a search with a learned potential. That search was for the whole adsorbate and met this product on the way, so other products may lie lower, and the barrier to it wasn't calculated. In that functional it lies at -0.82 eV from the clean slab and the free adsorbate.", "series": ["Core levels of the products of the adsorption of the compounds MCp2 on Si(100)-(2×1), with one H on each dimer atom, changing the central atom M", "Core levels of the products of the adsorption of NiCp2 on the metals, nitrides and oxides that meet in selective deposition, changing the surface", "Core levels of the products of the adsorption of NiCp2 on Si(100), changing how the surface is ended"], "slab": "The slab was cut from the bulk crystal, with 7 atomic layers and an H-capped back. The lowest 2 layers and their H are held. Here its cell has 56 Si, 34 H, Ni and 10 C in all, on 1.18 nm², which makes 0.85 of the added species per nm². This is the flat monohydride, whereas a wafer that was last cleaned in HF is rougher and richer in H.", "definition": "A binding energy is the energy that takes one electron out of that atom's core shell, with the other electrons relaxed and the nuclei held, as in the main line of an X-ray photoelectron spectrum (XPS). It counts from the clean face's vacuum level, with the substrate's own lines held where they are on the clean face, as spectra are aligned in practice. A measured spectrum counts from the sample's Fermi level, and so lies several eV lower, so it's the distances between the lines here, the substrate's included, that compare with one. A shift is this line less the other, so that a positive one is a higher binding energy. Its initial-state part is the change in the depth of the shell's Kohn–Sham level without a hole, and its final-state part is the rest, which is negative where the hole is better screened. Satellites, multiplets and vibrations are left out.", "method": "Plane-wave PAW DFT in VASP 6.6.1, in r²SCAN, HSE06 and PBEsol, all on that one structure, with a cutoff of 450 eV, real-space projectors, Gaussian smearing of 0.05 eV, a shifted 2×2 mesh, and the Coulomb kernel cut off across the vacuum. The PAW files are Si_GW, H, Ni and C. Each energy is the difference of two self-consistent total energies, with and without the hole (ΔSCF). The hole is spherical and has no spin, and the rest of the core is frozen. The runs have no spin. The electron leaves the slab. Our own classical correction turns the thin slab, with a hole in every cell, into a thick solid with one hole. It treats the hole as a charge in a layered dielectric (after Komsa and Pasquarello, Phys. Rev. Lett. 110, 095505, 2013), whose permittivity is the slab's own answer to a field in r²SCAN. With a hole the bands' fillings are held, with few or no empty bands, so VASP's warnings of too few bands and of their order are expected. The energy is minimised until a step gains under 3 meV, or for at most 16 steps (twice, if those still gain over 30), in PBEsol from the ground state's orbitals, and then in each other functional from the last one's. That aims at the state which grows out of the ground state, though where the hole pulls an empty level down, electrons can drift into it. HSE06 took one point of that mesh, plus r²SCAN's change from there to the whole mesh. Charges are Bader's, from critic2, and count the hole's own. They're only a rough guide to a shift, since a hole makes its atom's basin swell, and the border between two atoms of one element moves easily. So a species' gain of Bader electrons overstates what the hole draws from the slab, most of all where its atom is bonded to the surface. A bond here is a distance within about 0.4 Å of the sum of two covalent radii.", "scale": "The calculation gives only differences, so each functional is made to match one measured line of each element, which no shift depends on: Ni 2p3/2 at 852.8 eV from the Fermi level in NiAl (as given by Hsu et al., 1988), with HSE06 made to match r²SCAN on Ni(CO)4 gas instead; C 1s at 290.84 eV in CH4 gas (as given by Wang and Chong, 2025); Si 2p3/2 at 107.1 eV in SiH4 gas (our estimate from the 107.3 eV that Ozaki et al., 2016 give for Si 2p, which we take for the doublet's centre). ", "known_errors": "Our lab check was on bare and ended faces of Si, Ge, diamond and SiC, small organic molecules on Si and Ge, and bare III–V faces. r²SCAN missed 31 measured shifts between two lines of one element in one sample by 0.12 eV on average, or 25% of their mean size (HSE06 by 0.12 eV and PBEsol by 0.14 eV), and by 0.6 at most, and had the right sign in 24 of the 25 of 0.2 eV or more. It missed 6 distances between lines of unlike elements by 0.17 eV on average, or 0.06% (HSE06 by 0.16 eV and PBEsol by 0.24 eV), and by 0.3 at most. In a change of those from one species or surface to another it missed by 0.23 eV, or 25% of the changes' mean size. That met our own marks. It had no case like this one, with such a species on this sort of substrate, so these values' errors may be larger. A transition metal's own line in a compound is less sure: r²SCAN missed 6 measured shifts of Ti, Cr, Fe and Co between gases by 0.45 eV on average, or 18% (HSE06 by 0.30 eV). The scale of Ni is set in a metallic crystal, and carries over to other materials less well. On such scales r²SCAN's binding energies of gases were off from measurements by -0.1 to +0.1 eV for Sn, -1.2 to -0.3 eV for Ti, -1.1 to -0.3 eV for Cr, +0.3 to +0.4 eV for Fe and +0.2 to +0.9 eV for Co (at most 0.3%), and no other element was tested. A distance between such a line and another element's has that error too, and shifts between like compounds should be surer. On the molecules by which we chose the PAW files, r²SCAN's shifts differed on average from those of all-electron PySCF, whose whole core relaxes, by 0.08 eV for Ni (8%; 3 molecules; 0.23 eV in the final-state part alone), 0.05 eV for C (1%; 10 molecules; 0.03 eV in the final-state part alone) and 0.18 eV for Si (7%; 6 molecules; 0.11 eV in the final-state part alone). In tests on a few insulators and semiconductors, a line moved by 0.03 eV on average and 0.16 at most with the holes twice as far apart, at the same coverage (21 holes, in PBEsol); by 0.03 eV on average and 0.10 at most with a thicker slab (9 holes, in PBEsol); by 0.01 eV on average and 0.08 at most with a finer k-mesh (15 holes, in PBEsol); by 0.03 eV on average and 0.13 at most with a cutoff of 600 eV and exact projectors (9 holes, in r²SCAN). No shift of a surface species from a free molecule was checked against measurements, and such a one also has the error of the face's vacuum level. The lines are for this coverage, and include the field of the species in the other cells. In three PBEsol tests outside metals, a quarter of the coverage moved a line by 0.14 to 0.37 eV, or 14 to 27% of the species' change to the vacuum level. A line also depends on its structure: bonds 0.02 Å shorter moved one molecule's Hf 4f by 0.22 eV.", "substrate": {"about": "Its own lines are of a hole on one atom near the clean slab's middle, which is only 4 Å under its outermost atoms, moved by their initial-state shifts to the mean of that element's atoms there.", "binding_energy_eV": {"Si 2p3/2": {"r²SCAN": 103.85, "HSE06": 103.91, "PBEsol": 103.99}}, "standard_deviation_of_those_atoms'_levels_in_r²SCAN_eV": {"Si": 0.17}, "electronic_permittivity_in_the_slab's_middle_in_r²SCAN": 11.1, "change_of_the_vacuum_level_from_the_clean_face's_in_r²SCAN_eV": -0.2}, "lines": [{"line": "Ni 2p3/2", "atom": "Ni1", "which_is": "Ni in C10H10Ni, bonded to 8 C", "atoms_like_it_with_itself": 1, "bond_lengths_ang": {"C": "1.89 to 2.14"}, "height_over_the_clean_face's_outermost_heavy_atom_ang": 4.2, "binding_energy_eV": {"r²SCAN": 858.27, "HSE06": 858.69, "PBEsol": 858.17}, "shifts": [{"from": "free Ni(CO)4's Ni bonded to 4 C", "eV": {"r²SCAN": -3.55, "HSE06": -3.13, "PBEsol": -3.6}, "initial-state_part_in_r²SCAN_eV": -2.24, "final-state_part_in_r²SCAN_eV": -1.31}], "in_r²SCAN": {"bader_charge_without_and_with_the_hole_e": [0.56, 0.63], "species'_gain_of_bader_electrons_with_the_hole": 0.29, "correction_for_the_hole's_images_already_included_eV": 3.19}}, {"line": "C 1s", "atom": "C2", "which_is": "C in C10H10Ni, bonded to H and 2 C, and to Si of the surface", "atoms_like_it_with_itself": 2, "bond_lengths_ang": {"H": [1.1], "C": [1.52, 1.56], "surface Si": [1.92]}, "height_over_the_clean_face's_outermost_heavy_atom_ang": 1.7, "binding_energy_eV": {"r²SCAN": 288.95, "HSE06": 288.98, "PBEsol": 289.05}, "shifts": [{"from": "free CH4's C bonded to 4 H", "eV": {"r²SCAN": -1.89, "HSE06": -1.86, "PBEsol": -1.79}, "initial-state_part_in_r²SCAN_eV": 1.47, "final-state_part_in_r²SCAN_eV": -3.36}], "in_r²SCAN": {"bader_charge_without_and_with_the_hole_e": [-0.63, -1.3], "species'_gain_of_bader_electrons_with_the_hole": 0.34, "correction_for_the_hole's_images_already_included_eV": 3.01}}, {"line": "C 1s", "atom": "C3", "which_is": "C in C10H10Ni, bonded to H, 2 C and Ni", "atoms_like_it_with_itself": 8, "bond_lengths_ang": {"H": [1.08], "C": [1.42, 1.44], "Ni": [2.07]}, "height_over_the_clean_face's_outermost_heavy_atom_ang": 5.6, "binding_energy_eV": {"r²SCAN": 289.23, "HSE06": 289.28, "PBEsol": 289.29}, "shifts": [{"from": "free CH4's C bonded to 4 H", "eV": {"r²SCAN": -1.61, "HSE06": -1.56, "PBEsol": -1.55}, "initial-state_part_in_r²SCAN_eV": 1.25, "final-state_part_in_r²SCAN_eV": -2.86}], "in_r²SCAN": {"bader_charge_without_and_with_the_hole_e": [-0.22, -1.24], "species'_gain_of_bader_electrons_with_the_hole": 0.22, "range_of_the_like_atoms'_initial-state_shifts_from_this_one_eV": [-0.18, 0.27], "correction_for_the_hole's_images_already_included_eV": 3.46}}, {"line": "Si 2p3/2", "atom": "Si4", "which_is": "surface Si bonded to H and 2 Si, and to C of the species", "atoms_like_it_with_itself": 2, "bond_lengths_ang": {"H": [1.5], "Si": [2.35, 2.35], "species C": [1.92]}, "height_over_the_clean_face's_outermost_heavy_atom_ang": 0.1, "binding_energy_eV": {"r²SCAN": 104.18, "HSE06": 104.25, "PBEsol": 104.25}, "shifts": [{"from": "the substrate's own line", "eV": {"r²SCAN": 0.34, "HSE06": 0.34, "PBEsol": 0.26}, "initial-state_part_in_r²SCAN_eV": -0.06, "final-state_part_in_r²SCAN_eV": 0.4}], "in_r²SCAN": {"bader_charge_without_and_with_the_hole_e": [1.3, -0.06], "correction_for_the_hole's_images_already_included_eV": 2.83}}], "agreement_of_the_functionals": {"shifts_whose_sign_they_agree_on": 4, "shifts_whose_sign_they_disagree_on": 0, "their_mean_span": "0.18 eV, or 10% of the shifts' mean size"}, "clean_face's_top_atoms'_binding_energies_in_r²SCAN_eV": ["Si bonded to H and 3 Si, 0.0 Å deep: 104.12", "Si bonded to 4 Si, 1.2 Å deep: 103.87"], "structure": {"about": "In Å, with z along the outward normal. The atoms with lines are numbered, and the rest of the species and the slab's nearest atoms follow.", "cell_ang": [[10.872, 0.0, 0.0], [0.0, 10.872, 0.0], [0.0, 0.0, 26.0]], "atoms": ["Ni1 0.00 0.00 0.00", "C2 -0.02 1.09 -2.53", "C3 0.14 1.56 1.34", "Si4 1.76 -0.89 -4.10", "C 0.02 -0.63 2.05", "C 1.33 -0.39 1.55", "C 1.42 0.98 1.15", "C -0.72 0.56 1.91", "H -0.35 -1.57 2.43", "H 2.13 -1.11 1.50", "H 2.30 1.48 0.76", "H -0.13 2.58 1.12", "H -1.76 0.71 2.17", "C -0.89 -0.88 -1.42", "C 0.51 -1.06 -1.59", "C 1.07 -0.02 -2.54", "C -1.06 0.53 -1.58", "H -1.64 -1.62 -1.17", "H 1.01 -2.02 -1.46", "H 2.00 0.41 -2.13", "H 0.41 2.02 -2.13", "H -2.01 1.04 -1.44", "H 2.74 -1.86 -3.51", "Si -0.91 1.77 -4.10", "Si 0.35 -2.23 -5.42", "Si 3.08 0.49 -5.47", "H -3.60 -1.10 -2.84", "H -1.11 -3.58 -2.84", "H -1.88 2.75 -3.51", "H 4.35 1.92 -2.84", "H 1.90 4.37 -2.84", "Si -3.18 -1.45 -4.23", "Si -1.47 -3.16 -4.23", "Si 2.27 4.00 -4.24", "Si 3.98 2.29 -4.24", "Si 0.47 3.10 -5.46"]}, "run_times": ["the ground state of a slab in VASP, in PBEsol and then r²SCAN, with its answer to a field (101 atoms): 689 s on 16 vCPUs (AMD EPYC).", "the ground state of a slab in VASP, in PBEsol and then r²SCAN and then HSE06 (101 atoms): 565 s on 16 vCPUs (AMD EPYC).", "a core hole of a slab in VASP, in PBEsol and then r²SCAN, 4 runs (101 atoms): 299 to 442 s each on 16 vCPUs (AMD EPYC).", "a core hole of a slab in VASP, in PBEsol and then r²SCAN and then HSE06, 4 runs (101 atoms): 561 to 660 s each on 16 vCPUs (AMD EPYC)."]}